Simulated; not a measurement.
{"formula": "HfInH", "space_group": "P-6m2", "property": "relaxed structure and formation energy", "method": {"name": "r²SCAN", "program": "dft", "known_error": "On compounds other than oxides and halides in our tests, it missed measured formation enthalpies by 0.06 eV per atom and volumes by 1.6% on average. Its competing phases and elements may have used any of our builds. Put on one zero, their energies agreed within 0.13 meV per atom in nine of ten, but about one magnetic run in fifty ended in another state."}, "notes": ["A learned potential took the relaxation's first steps, and DFT finished it. No distortion of lower symmetry was looked for, except any that an order of spins or orbitals brings, so the crystal may be unstable against one.", "The values with spin–orbit coupling rest on a further run, with no atom moved. All the others leave it out.", "The hull is built from a list of measured and predicted phases of these elements, in the same method. Most of those were relaxed by a learned potential and then loosely by DFT, which in a few left the potential's cell as it was.", "In our tests the cohesive energies of 22 transition metals missed by 0.4 eV per atom on average, and a compound carries its elements' errors in proportion.", "The states at the Fermi level are averaged over about 0.1 eV.", "The formation energy leaves out zero-point energy, which matters with so much hydrogen.", "The formation energy is relative to hcp Hf, tetragonal In and H₂ molecules.", "Our list of phases has no other structure of this formula, so none was compared."], "values": {"formation_energy_eV_per_atom": -0.426, "energy_above_hull_meV_per_atom": 0, "cohesive_energy_eV_per_atom": 4.13, "band_gap_eV": 0.0, "states_at_fermi_level_per_eV_per_atom": 0.26, "unenhanced_sommerfeld_coefficient_mJ_per_K2_per_mol_of_atoms": 0.62, "density_g_per_cm3": 10.34, "volume_Å3_per_atom": 15.75, "magnetic_order": "none", "formation_energy_with_spin_orbit_eV_per_atom": -0.43, "band_gap_with_spin_orbit_eV": 0.0, "states_at_fermi_level_with_spin_orbit_per_eV_per_atom": 0.27, "dimensions_of_bonding": 3, "is_polar": false, "nearest_neighbours_Å": {"Hf–H": 1.93, "In–H": 3.11}, "neighbours": {"Hf": "3 H at 1.93 Å, 6 In at 3.11 Å and 6 Hf at 3.35 Å", "In": "6 H at 3.11 Å, 6 Hf at 3.11 Å and 6 In at 3.35 Å", "H": "3 Hf at 1.93 Å and 6 In at 3.11 Å [HHf₃ trigonal plane]"}, "lowest_mixture_of_other_formulas": [{"formula": "Hf2In5", "space_group": "P4/mbm", "share_of_atoms": 0.467, "formation_energy_eV_per_atom": -0.251, "structure_is_from": "the Materials Project"}, {"formula": "Hf2H3", "space_group": "P4_2/mcm", "share_of_atoms": 0.333, "formation_energy_eV_per_atom": -0.518, "structure_is_by_analogy": true}, {"formula": "HfH2", "space_group": "I4/mmm", "share_of_atoms": 0.2, "formation_energy_eV_per_atom": -0.534, "structure_is_from": "the Materials Project"}], "energy_above_that_mixture_meV_per_atom": -30}, "structure": {"cell": {"a": 3.346, "c": 4.875}, "sites": [["Hf", "1a", 0, 0, 0], ["In", "1d", "1/3", "2/3", 0.5], ["H", "1e", "2/3", "1/3", 0]], "relaxed_in": "r²SCAN", "before_relaxation": {"source": "a calculated one from the Alexandria database", "space_group": "P-6m2", "cell": {"a": 3.364, "c": 4.863}, "sites": [["Hf", "1a", 0, 0, 0], ["In", "1d", "1/3", "2/3", 0.5], ["H", "1e", "2/3", "1/3", 0]]}}, "notes_on_the_results": {"notes": ["Through its 3 H, Hf shares edges with 6 In, and corners with 6 Hf (Hf–H–Hf 120°) and 6 In. Through its 6 H, In shares faces with 2 In, edges with 6 Hf and 6 In, and corners with 6 Hf and 12 In (In–H–In 144°).", "The relaxed crystal is itself among the listed phases, one from Alexandria.", "No lower state came from starting with parallel spins."]}, "run_times": {"relaxation_and_ground_state": ["The learned potential PET-MAD, first guess at the structure, which DFT may not use (3 atoms): 15 s on 4 vCPUs (AMD EPYC).", "r²SCAN single point, 4 runs (3 atoms): from 7 s (847 k-points, light settings) to 12 s (847 k-points, spin-polarised, light settings) on 4 vCPUs (Intel Xeon), summing to 38 s.", "r²SCAN relaxation (3 atoms, 968 k-points, 6 steps): 15 s on 4 vCPUs (Intel Xeon).", "r²SCAN relaxation (3 atoms, 5,600 k-points, 4 steps): 13 s on 16 vCPUs (Intel Xeon).", "r²SCAN single point with band energies (3 atoms, 1,152 k-points, bands at 360 k-points): 15 s on 4 vCPUs (Intel Xeon).", "r²SCAN single point with density of states (3 atoms, 3,468 k-points): 22 s on 4 vCPUs (Intel Xeon).", "r²SCAN+SOC single point with density of states (3 atoms, 3,468 k-points): 17 s on 16 vCPUs (Intel Xeon).", "Together these used 15 vCPU-minutes."]}}